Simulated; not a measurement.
{"formula": "MnCoSn4", "space_group": "I422", "property": "electric field gradients and quadrupole couplings", "method": {"name": "r²SCAN", "program": "our DFT code", "known_error": "In our tests on 74 crystals, none a known magnet or with a U, 83 quadrupole couplings lay typically 10% from the measured ones, but small ones can be far off, and in four salts with nearly degenerate d orbitals Fe's Mössbauer splittings were mostly 1.6 to 3 times too large."}, "notes": ["The gradients are for atoms at rest. Vzz is the tensor's principal value of largest size. A coupling is the size of eQVzz/h, for the isotope's tabulated quadrupole moment Q (Stone, IAEA, INDC(NDS)-0833, 2021).", "Spin–orbit coupling is left out, which can move the gradients at and beside Sn. In our tests it moved some heavy elements' by next to nothing, and Bi's in Bi₂Se₃ by over half.", "The gradients are those of the magnetic state, whose order, uneven filling of the orbitals or slight distortion can give a site a gradient or an asymmetry that the structure's symmetry forbids. Where it makes a site's atoms differ, the largest is given. An NQR line leaves out the hyperfine field of that order, which would split it.", "The remaining notes are on the crystal's structure and ground state.", "r²SCAN puts the magnetic metals Cr, Fe and Co too low in energy beside many of their compounds, so one that has been made can seem unstable, most of all where that element is among its competing phases. r²SCAN puts grey tin, the reference for Sn, about 0.1 eV per atom too far below white tin, the metal (against the real difference in Mehl et al., arXiv:2010.07168). So a metal's formation energy can be about 0.1 eV too high for each Sn atom, as our fit to measured intermetallics also finds, with a wide scatter. That changes its energy above the hull only where elemental Sn is a competing phase.", "r²SCAN can give a metal moments that are too large, or that the real one lacks, and can choose the wrong order."], "caution": "Some of these results are doubtful; see the notes after them.", "values": {"sites": {"Mn": {"Vzz_1e21_V_per_m2": -2.75, "asymmetry": 0.0, "isotope": "55Mn", "quadrupole_coupling_size_MHz": 22.0, "highest_NQR_line_MHz": 6.59}, "Co": {"Vzz_1e21_V_per_m2": -2.5, "asymmetry": 0.0, "Vzz_axis": "along c (towards a neighbouring Mn)", "isotope": "59Co", "quadrupole_coupling_size_MHz": 25.4, "highest_NQR_line_MHz": 5.45}, "Sn": {"Vzz_1e21_V_per_m2": -10.5, "asymmetry": 0.11}}}, "structure": {"cell": {"a": 6.593, "c": 5.366}, "sites": [["Mn", "2a", 0, 0, 0], ["Co", "2b", 0, 0, 0.5], ["Sn", "8j", 0.3383, 0.8383, 0.25]], "relaxed_in": "r²SCAN", "starting_structure": "a calculated one from the Materials Project"}, "ground_state": {"method": "r²SCAN", "program": "our DFT code", "energy_above_hull_meV_per_atom": 126, "magnetic_order": "antiferromagnetic"}, "repeats": [{"of": "a calculation of field gradients", "report": ["Electric field gradients at Co, by VASP in r²SCAN, for the crystal at rest. Vzz is the tensor's principal value of largest size, in 10²¹ V/m², and η its asymmetry. C_Q is the size of eQVzz/h, for ⁵⁹Co, which has spin 7/2 and Q = +420 mb. Every atom is held where it was in our DFT code's calculation of the field gradients.", "Co: Vzz = −2.64 along c (towards a neighbouring Mn) and η = 0, so ⁵⁹Co has C_Q = 26.9 MHz and its highest NQR line at 5.76 MHz.", "Vzz at other sites: Mn −2.82, Sn −9.96.", "Spin–orbit coupling is left out, which can move the gradients at and beside Sn.", "In our tests in r²SCAN, gradients of over 10²¹ V/m² differed between the two codes by 2.5% in the median, and by 14% or more at one site in ten.", "The number of sites follows from the structure, which the repeat holds, so it isn't checked."]}], "notes_on_the_results": {"notes": ["By Löwdin's projections, Co's d orbitals hold 7.92 electrons, and dxy + dx²−y² − (dxz + dyz)/2 − dz² is +0.03, with z along the axis of Vzz. These counts move charge from anions to cations, so they compare only between sites with like neighbours, and to about 0.03 electron. A positive imbalance makes Vzz more positive, but uneven p orbitals, which aren't counted, often outweigh it.", "At Mn and Sn, a coarser mesh of k-points may change the gradient by up to a quarter, or by 0.04 × 10²¹ V/m² where it is small."]}, "run_times": {"this_property": ["Our DFT code, r²SCAN single point with electric field gradients, 2 runs (12 atoms, spin-polarised): 27 s (384 k-points) and 39 s (784 k-points) on 16 vCPUs (AMD EPYC).", "Our DFT code, r²SCAN single point (12 atoms, 384 k-points, spin-polarised): 36 s on 16 vCPUs (AMD EPYC).", "Together these used 27 vCPU-minutes."]}}